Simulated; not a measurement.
{"formula": "C30H32N2O2S2Si2", "space_group": "P-1", "property": "refractive index and optical absorption", "method": {"name": "r²SCAN+rVV10 by independent particles, moved to HSE06's gap, without excitons, local fields, phonons or spin–orbit coupling", "program": "dft", "known_error": "In our tests on three crystals of molecules or rare-gas atoms the refractive index was 6 to 9% too high, partly because their relaxed cells are denser than the measured ones."}, "notes": ["Local fields, which are strong in a molecule or a molecular ion, would lower the index most along its bonds, and can halve the birefringence, though they hardly changed a carbonate's.", "The onsets rest on HSE06's gap, which is too narrow in such crystals, and leave out excitons, which lower a real edge and so take back much of that error, or reverse it. In our two tests, that gap lay 0.3 and 0.4 eV above the measured edge of absorption.", "Coordinates of k are in the reciprocal axes of the conventional cell."], "caution": "The crystal's structure or ground state is in some doubt; see the notes after the results.", "values": {"refractive_index_at_long_wavelengths": 1.88, "electronic_permittivity": 3.62, "refractive_index_at_589_nm": 2.11, "refractive_index_at_589_nm_by_polarisation": {"at 31° from c": 1.56, "at 51° from a": 2.11, "at 29° from b": 2.65}, "birefringence_at_long_wavelengths": 0.61, "birefringence_at_589_nm": 1.085, "abbe_number": null, "onset_of_direct_absorption_at_1_per_μm_eV": 2.44, "onset_above_band_gap_eV": 0.0, "onset_of_direct_absorption_at_10_per_μm_eV": 2.46, "direct_absorption_at_589_nm_per_μm": 0, "efficiency_of_an_ideal_solar_cell_0.5_μm_thick_by_direct_absorption_percent": 11.3}, "structure": {"cell": {"a": 5.524, "b": 11.497, "c": 11.81, "alpha": 98.89, "beta": 98.33, "gamma": 96.85}, "sites": [["N", "2i", 0.2045, 0.4616, 0.4047], ["H", "2i", 0.0624, 0.5959, 0.9394], ["H", "2i", 0.059, 0.8817, 0.8485], ["H", "2i", 0.1262, 0.7251, 0.0497], ["H", "2i", 0.1069, 0.3929, 0.9415], ["H", "2i", 0.075, 0.9919, 0.1035], ["H", "2i", 0.0941, 0.7033, 0.7017], ["H", "2i", 0.1987, 0.0834, 0.2394], ["H", "2i", 0.1097, 0.9148, 0.5554], ["H", "2i", 0.3141, 0.3712, 0.7659], ["H", "2i", 0.3112, 0.5247, 0.1073], ["H", "2i", 0.3925, 0.0118, 0.5778], ["H", "2i", 0.4134, 0.1916, 0.918], ["H", "2i", 0.3704, 0.8857, 0.6463], ["H", "2i", 0.3986, 0.8375, 0.1909], ["H", "2i", 0.4775, 0.81, 0.831], ["H", "2i", 0.4548, 0.9413, 0.0985], ["Si", "2i", 0.1829, 0.0476, 0.7483], ["C", "2i", 0.0275, 0.0449, 0.18], ["C", "2i", 0.0261, 0.1667, 0.6979], ["C", "2i", 0.0179, 0.3439, 0.0003], ["C", "2i", 0.0551, 0.7475, 0.3343], ["C", "2i", 0.0565, 0.5296, 0.3502], ["C", "2i", 0.1512, 0.6513, 0.3731], ["C", "2i", 0.1736, 0.5292, 0.7244], ["C", "2i", 0.2256, 0.6541, 0.7436], ["C", "2i", 0.2712, 0.9565, 0.62], ["C", "2i", 0.346, 0.4674, 0.7796], ["C", "2i", 0.3919, 0.3495, 0.1303], ["C", "2i", 0.4059, 0.5247, 0.4669], ["C", "2i", 0.4381, 0.7136, 0.815], ["C", "2i", 0.4622, 0.1227, 0.8543], ["C", "2i", 0.4396, 0.4735, 0.1482], ["O", "2i", 0.1895, 0.2832, 0.0619], ["S", "2i", 0.4333, 0.6755, 0.4655]], "relaxed_in": "r²SCAN+rVV10", "starting_structure": "a measured one from the Crystallography Open Database"}, "ground_state": {"method": "r²SCAN+rVV10", "program": "dft", "energy_above_hull_meV_per_atom": 285, "magnetic_order": "none"}, "notes_on_the_results": {"notes": ["Every transition is moved up by 0.56 eV, which makes the least direct gap 2.44 eV, as in HSE06. That is also its band gap.", "The transition across r²SCAN+rVV10's least direct gap, at the zone-boundary point k = (0, 0.5, 0), is weak: its Kane energy 2|p|²/m is 0.88 eV, as a mean over polarisations. The first transition at that point whose mean Kane energy is 1 eV or more lies 1.06 eV higher. But absorption is strong just above that gap, so the transition across the least direct gap doesn't describe the edge.", "Some polarisation reaches 1 per μm at 2.44 eV, but from 3.10 to 3.28 eV none does, and only at 3.61 eV do they all. The first polarisation lies at 18° from b and the last at 42° from c, 81° apart. In between, the strongest absorption falls back to 0.05 per μm, at 3.18 eV.", "Up to 9 eV, the mean ε₂, smoothed by 0.1 eV, has 7 peaks, of which the lowest in energy and the most prominent are 4.2 at 2.5 eV, 5.6 at 3.7 eV, 1.5 at 4.9 eV and 3.8 at 6.1 eV.", "The mean index rises by 0.4287 from 656 to 486 nm, for an Abbe number of 2.6, which doesn't count, since the crystal absorbs at or near those wavelengths.", "The mean indices, the absorption, its onsets and the efficiency are from n and k averaged over the three principal polarisations, whose permittivities are the eigenvalues of the complex tensor. The electronic permittivity is the mean of those eigenvalues in the static limit, and so needn't be the mean index squared.", "Sunlight (AM1.5G) offers 7.0 mA/cm² above the band gap of 2.44 eV, of which a film 500 nm thick on a mirror, with no reflection at its front, absorbs 5.8. With only the radiative loss of a perfect absorber with that gap, a film's efficiency would be 11.3%.", "Part of the solar current comes from photon energies at which a polarisation has a negative ε₁, and a flat face would reflect over 90% of its light. Leaving those k out would lower the efficiency from 11.3 to 10.2%.", "The remaining notes are on the crystal's structure and ground state.", "Its volume ends 6% smaller than in the measured structure from which it began. The calculation leaves out thermal and zero-point expansion.", "In our tests on crystals of molecules, so narrow a gap in r²SCAN+rVV10 was typically 25 to 40% narrower than HSE06's, which may itself be too narrow."]}, "run_times": {"this_property": ["HSE06 single point with band energies (70 atoms, 12 k-points, bands at 7 k-points): 55 s on 32 vCPUs (Intel Xeon).", "r²SCAN+rVV10 single point with independent-particle optics (70 atoms, 24 k-points, 270 bands, k·p interpolation between the k-points): 87 s on 16 vCPUs (Intel Xeon).", "r²SCAN+rVV10 single point with independent-particle optics (70 atoms, 24 k-points, 1 k-point for the optics, 91 empty bands): 55 s on 16 vCPUs (Intel Xeon).", "Together these used 67 vCPU-minutes."]}}